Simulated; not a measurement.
{"formula": "Y3AlC", "space_group": "Pm-3m", "property": "electron–phonon coupling and superconductivity", "method": {"name": "An attempt at harmonic phonons and their coupling to the electrons by linear response in r²SCAN, without spin–orbit coupling, and then at the isotropic Eliashberg equations, with an assumed μ* of 0.13, the conventional value (arXiv:cond-mat/9604124), which we take at the phonons' root mean square energy", "program": "dft"}, "notes": ["The DFT code relaxed the crystal again in r²SCAN, where its volume is the same. Linear response gave its harmonic phonons and their coupling to the electrons, on a mesh that stands for a supercell 15 Å wide. The electrons' smearing of 0.4 eV, with which the phonons were calculated, can hide a weak charge-density wave. For the sums over the Fermi surface, the phonons and their coupling were interpolated onto a much denser mesh."], "caution": "Some of these results are doubtful; see the notes after them.", "structure": {"cell": {"a": 4.887}, "sites": [["Y", "3c", 0, 0.5, 0.5], ["Al", "1a", 0, 0, 0], ["C", "1b", 0.5, 0.5, 0.5]], "relaxed_in": "r²SCAN", "starting_structure": "a calculated one from the Materials Project"}, "values": {"electron_phonon_coupling_lambda": null, "superconducting_temperature_K": null}, "ground_state": {"method": "r²SCAN", "program": "dft", "energy_above_hull_meV_per_atom": 0, "magnetic_order": "none"}, "notes_on_the_results": {"notes": ["No value is given. It is a semimetal or a poor metal, with a plasma energy of 0.7 eV in r²SCAN, whose few carriers depend too much on the functional and the mesh.", "The run's numbers follow all the same. They may be far off.", "Coupling: λ = 0.04, with 0.08 states per eV per atom at r²SCAN's Fermi level. The density of states is averaged over much less than 0.1 eV, and a mean over that range differs from it. The phonons that couple have a logarithmic mean of 19.9 meV and a root mean square of 28.4 meV, so λ⟨ω²⟩ = 29 meV². That product goes inversely as the mass of the atoms that move, so it weighs light atoms most, and compares the strength of scattering only between crystals of like masses. The highest phonon is 63.7 meV.", "Phonons under 20.9 meV give half of λ. By wavevector, the 4% of the zone that couples most strongly gives half. The three lowest of the 15 branches give 15%. By the atoms that move, Y gives 0.02, Al gives 0.01 and C gives 0.01.", "Transition: the isotropic Eliashberg equations give none down to 0.1 K with an assumed repulsion of μ* = 0.13, or even 0.10.", "The coupling makes the electrons 1 + λ = 1.04 times as heavy, and with that their heat capacity over the temperature is γ = 0.99 mJ/(mol K²) per formula unit. The bands alone give a plasma energy of E = 0.7 eV and a Fermi speed of v = 0.24 × 10⁶ m/s, in the mean over directions. With no isotropic transition, no gap, penetration depth or coherence length is given.", "With an eighth of the points on the mesh for the Fermi surface, λ comes out 1% lower. The density of states on the mesh for the Fermi surface is 5% below the converged one, so λ is probably about as much too low. The figure that is given for the states at the Fermi level is the converged one, and not the mesh's. The phonons' own mesh wasn't refined. The phonons were calculated directly at none of the wavevectors that would double the primitive cell, so an instability there could be missed.", "The remaining notes are on the crystal's structure and ground state.", "The ground state's bands, in r²SCAN, touch or overlap only slightly, and that functional can close a real gap."], "on_the_method": {"known_error": "In our tests on 39 superconductors it gave 0.3 to 5.5 times the measured transition temperature, and typically 1.3 times, on 20 its λ was typically 1.5 times the value inferred from experiment, and a few metals that hardly superconduct, or don't, got transitions of up to 12 K. Those runs had passed the checks that this one failed."}}, "run_times": {"this_property": ["r²SCAN single point, 2 runs (5 atoms): 3 s (5×5×5 k-mesh) and 6 s (686 k-points) on 4 vCPUs (Intel Xeon 6975P-C).", "r²SCAN relaxation (5 atoms, 500 k-points, 2 steps): 5 s on 4 vCPUs (Intel Xeon Platinum 8488C).", "r²SCAN DFPT electron–phonon coupling with its ground state, Boltzmann resistivity and Eliashberg equations (5 atoms, 9×9×9 k-mesh, 3×3×3 q-mesh, 20×20×20 fine k- and q-mesh): 9.6 min on 16 vCPUs (AMD EPYC).", "Together these used 2.6 vCPU-hours."]}}